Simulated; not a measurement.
{"formula": "Pr3RuI3", "space_group": "P2_1/m", "property": "surface energy and work function", "of": {"face": "(1 0 0)", "termination": "I, with I at 0.22 Å and Pr at 0.80 Å beneath it as cut"}, "method": {"name": "r²SCAN+rVV10 on a slab", "program": "our DFT code", "known_error": "In our r²SCAN tests, work functions were 0.2 eV too low on average and up to 0.7 (37 faces of 16 crystals), and five elements' mean surface energies within 21% of measurement; compounds' are untested."}, "notes": ["The surface stress is rough: in our test on one face of a metal, it went from 0.8 to 1.9 N/m with the mesh and the thickness.", "The cut breaks 7.5 Pr–I (3.45 Å) bonds per nm², for the two new faces together.", "The slab is bare and stoichiometric. A learned potential (PET-OMat) chose its cut and starting positions, from which r²SCAN+rVV10 relaxed it. A reconstruction may have been missed, and no other thickness was tried.", "The values leave out spin–orbit coupling.", "The remaining notes are on the crystal's structure and ground state.", "Pr is calculated as trivalent, with its 4f electrons held in the core, so their moment and levels are left out. Its PAW file is pslibrary's, regenerated with an added f projector that was set by agreement with VASP.", "The ground state's values with spin–orbit coupling are our DFT code's without it, plus the changes that VASP finds in r²SCAN, since our DFT code can't add it with our PAW files that hold 4f electrons in the core."], "caution": "Some of these results are doubtful; see the notes after them.", "values": {"surface_energy_J_per_m2": 0.3, "work_function_eV": 3.49, "tensile_surface_stress_averaged_over_directions_N_per_m": 0.1, "outer_atoms_move_out_from_slab_middle_A": {"I": 0.03}}, "structure": {"cell": {"a": 9.205, "b": 4.301, "c": 12.471, "beta": 93.37}, "sites": [["Pr", "2e", 0.1011, 0.25, 0.3883], ["Pr", "2e", 0.1158, 0.25, 0.8336], ["Pr", "2e", 0.6904, 0.25, 0.3816], ["Ru", "2e", 0.1066, 0.25, 0.6195], ["I", "2e", 0.1412, 0.25, 0.1162], ["I", "2e", 0.6032, 0.25, 0.6375], ["I", "2e", 0.6268, 0.25, 0.1206]], "relaxed_in": "r²SCAN+rVV10", "starting_structure": "a calculated one from the Materials Project", "slab": {"atoms": 28, "thickness_A": 18.4, "surface_cell": {"a": 4.3, "b": 12.47, "gamma": 90.0}}}, "ground_state": {"method": "r²SCAN+rVV10", "program": "our DFT code", "energy_above_hull_meV_per_atom": 0, "magnetic_order_without_4f_moments": "none"}, "notes_on_the_results": {"notes": ["The atoms of so soft a crystal can stay where the learned potential left them, with forces under the limit, so the outer atoms' moves are unsure.", "The remaining notes are on the crystal's structure and ground state.", "The ground state's bands, in r²SCAN+rVV10, touch or overlap only slightly, and that functional can close a real gap."]}, "run_times": {"this_property": ["The learned potential PET-OMat, first guess at the structure, which DFT may not use (14 atoms): 11 s on 4 vCPUs (AMD EPYC).", "The learned potential PET-OMat, screening and relaxations of candidate slabs, 3 runs (at most 112 atoms): from 61 s (1 face) to 5.8 min (14 faces) on 16 vCPUs (AMD EPYC), summing to 8.4 min.", "Our DFT code, r²SCAN+rVV10 relaxation in a fixed cell, 3 runs (cell with vacuum): from 22 s (14 atoms, 36 k-points, 5 steps) to 71 s (28 atoms, 27 k-points, 5 steps) on 16 vCPUs (AMD EPYC), summing to 2.7 min.", "Our DFT code, r²SCAN+rVV10 single point, 6 runs: from 22 s (14 atoms, 78 k-points, cell with vacuum) to 60 s (28 atoms, 52 k-points, cell with vacuum) on 16 vCPUs (AMD EPYC), summing to 4.2 min.", "Our DFT code, r²SCAN+rVV10 single point with band energies (14 atoms, 78 k-points, bands at 21 k-points, cell with vacuum): 38 s on 16 vCPUs (AMD EPYC).", "Together these used 4.2 vCPU-hours.", "These runs were for 3 cuts of its faces together."]}}